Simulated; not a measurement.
{"formula": "HgCdSe2", "space_group": "I-42d", "property": "band gap", "method": {"name": "HSE06, without phonons or spin–orbit coupling, but for the values that name the coupling", "program": "dft", "known_error": "In our tests on 27 semiconductors to which it gave under 1 eV, HSE06 missed the measured gap by 0.2 eV on average."}, "notes": ["The change that spin–orbit coupling makes to the gap is from HSE06 made self-consistent with it.", "In our tests on 16 gaps under 4 eV, HSE06 with the coupling was 0.2 eV narrower than measured on average, and it can be 1 eV narrower in an ionic crystal.", "The remaining notes are on the crystal's structure and ground state.", "The ground state's two gaps alone don't show whether spin–orbit coupling has inverted the bands."], "values": {"band_gap_eV": 0.67, "gap_type": "direct", "valence_top_at": "Γ", "conduction_bottom_at": "Γ", "least_direct_gap_eV": 0.67, "band_gap_with_spin_orbit_eV": 0.54, "least_direct_gap_with_spin_orbit_eV": 0.54}, "structure": {"cell": {"a": 6.117, "c": 12.268}, "sites": [["Hg", "4a", 0, 0, 0], ["Cd", "4b", 0, 0, 0.5], ["Se", "8d", 0.2531, 0.25, 0.125]], "relaxed_in": "r²SCAN+rVV10", "starting_structure": "a calculated one from the Alexandria database"}, "ground_state": {"method": "r²SCAN+rVV10", "program": "dft", "energy_above_hull_meV_per_atom": 17, "band_gap_eV": 0.16, "band_gap_with_spin_orbit_eV": 0.06, "magnetic_order": "none"}, "run_times": {"this_property": ["HSE06 single point (8 atoms, 75 k-points): 20 s on 16 vCPUs (AMD EPYC).", "HSE06 single point with band energies (8 atoms, 75 k-points, bands at 3 k-points): 35 s on 16 vCPUs (AMD EPYC).", "HSE06+SOC single point with band energies, 2 runs (8 atoms, 75 k-points): 2.1 min (bands at 1 k-point) and 3.0 min (bands at 3 k-points) on 32 vCPUs (AMD EPYC).", "Together these used 3.0 vCPU-hours."]}}